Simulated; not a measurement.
{"formula": "Sc6GeAs5", "space_group": "C2/m", "property": "optical response and colour of a metal", "method": {"name": "r²SCAN", "program": "dft", "known_error": "In our tests on 21 metals, its reflectance near 633 nm missed the measured one by 4 percentage points in the median, but by 19 to 28 in copper, TiN and AuAl₂, and in an earlier test by 38 in VN."}, "notes": ["The spectrum is that of independent particles, without local fields or spin–orbit coupling. The free electrons' damping isn't calculated, but taken as 0.1 eV. The transitions between bands are smeared by 0.1 eV, and their lifetimes, which would smooth peaks and dips, are left out.", "A reflectance is a flat surface's at normal incidence, and the colour is that of its mirror reflection in daylight. They and ε are means over polarisations. The film is free-standing and has that mean ε, and the sunlight is AM1.5G. The sphere is far smaller than the wavelength, and a value for a range is a mean over photon energy. The dip is the lowest clear local minimum from 390 to 750 nm, and its place is only rough.", "The lowest plasmon is taken as the first energy at which ε₁ rises through zero with an ε₂ under 2, or under 5 if that zero is sharp. The strongest peak of energy loss can lie far higher. Over 8 eV ε₁ often grazes zero, so the plasmon can be many eV wide, and another zero could have counted. Its energy hasn't been tested against measurement."], "values": {"unscreened_plasma_energy_of_free_electrons_eV": 3.11, "least_unscreened_plasma_energy_over_polarisations_eV": 3.05, "polarisation_of_plasmon_and_onset": "none, as they are those of the mean ε", "lowest_plasmon_eV": 17.19, "interband_onset_eV": null, "reflectance_percent": {"450 nm": 40, "550 nm": 39, "633 nm": 37, "650 nm": 37}, "permittivity_at_633_nm": {"ε1": 6.4, "ε2": 11}, "dip_in_reflectance": {"wavelength_nm": 620, "reflectance_percent": 37}, "interband_ε2": {"0.5 eV": 30, "0.75 eV": 24, "1 eV": 15, "1.25 eV": 13, "1.5 eV": 12, "2 eV": 11, "3 eV": 12, "5 eV": 8.0}, "colour_CIELAB": {"L*": 68, "a*": -1, "b*": -1, "C*": 2}, "sunlight_absorbed_by_an_opaque_piece_percent": 57, "daylight_through_a_10_nm_film_percent": 36, "width_of_hyperbolic_range_eV": 0.0, "absorption_of_a_small_sphere_in_water_um2_per_um3": {"400 to 700 nm": 14, "700 to 1350 nm": 8.1}, "mean_interband_ε2_from_800_to_2500_nm": 18}, "structure": {"cell": {"a": 6.712, "b": 11.645, "c": 6.708, "beta": 109.56}, "sites": [["Sc", "4i", 0.2511, 0, 0.7497], ["Sc", "8j", 0.2494, 0.3326, 0.75], ["Ge", "2a", 0, 0, 0], ["As", "2d", 0, 0.5, 0.5], ["As", "4g", 0, 0.3334, 0], ["As", "4h", 0, 0.1667, 0.5]], "relaxed_in": "r²SCAN", "starting_structure": "a calculated one from the Alexandria database"}, "ground_state": {"method": "r²SCAN", "program": "dft", "energy_above_hull_meV_per_atom": 50, "magnetic_order": "none"}, "notes_on_the_results": {"notes": ["The free electrons' plasma energy is 3.11 eV (3.2 at 51° from c, 3.1 along b and 3.1 at 31° from a). The mean ε₁ first rises through zero at 1.01 eV, but with an ε₂ of 16 that is too damped to count as a plasmon. The lowest zero that is sharp, or has little loss, is the plasmon at 17.19 eV.", "Up to 8 eV, the mean ε₂ of the transitions between bands has local peaks of 31 at 0.6 eV and 7.4 at 6.9 eV. It is already over 1 at 0.3 eV, the lowest energy that is looked at, so no onset is given. A clear window, in which it stays under 1 just above the plasmon, is looked for only where the plasmon lies under 5 eV.", "The absorption of a small sphere of it in water has no strong, clear peak between 0.5 and 5 eV, but rises to 63 μm² per μm³ by 5 eV. The sphere's plasmon needs ε₁ near −3.5 and a small ε₂.", "From 0.89 eV to 1.07 eV, ε₁ is negative for one polarisation and positive for another, and that is the widest of several such stretches. But to count as hyperbolic it has to be larger in size than ε₂ in both, and no such range is 0.05 eV wide. Within that stretch it comes nearest at 1.01 eV, where ε is −2.3 + 14i at 42° from a and 2.6 + 17i at 23° from c."]}, "run_times": {"this_property": ["r²SCAN single point with independent-particle optics (12 atoms, 294 k-points, 179 bands, k·p interpolation between the k-points): 65 s on 16 vCPUs (AMD EPYC)."]}}